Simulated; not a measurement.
{"series": "CHCHCHCHCCHC* + O* → CCHCHCHCCHC* + OH*, on the clean faces of conductors", "what_changes": "the face", "about": "These values are gathered from the members' own records, and the series may have further members that aren't given here. A pair of members is compared in the methods that have both. The methods disagree on it if two put it in opposite orders, each by more than any stated margin, and it's otherwise too close to tell if one is within that margin. Signs are counted likewise. A percentage is null where the mean size is within the margin. Agreement between methods doesn't show that they're right.", "quantities": [{"quantity": "the reaction's energy, in eV", "methods_and_checks": ["Plane-wave PAW DFT. rev-vdW-DF2 made the structures and vibrations, from starts that learned potentials proposed, and r²SCAN+rVV10, optB88-vdW and RPBE are single points on those structures. optB88-vdW is close kin to rev-vdW-DF2, so their agreement shows little, and RPBE has no dispersion, so it binds large fragments too weakly. A star marks what is adsorbed. Each fragment is alone in its cell on a clean face, where a film that grows is crowded and rough. Energies are electronic, with no zero-point energy unless they say so. Against 9 binding energies of H, O and small molecules on Ru, Rh and Ir, derived from measurements, the mean absolute error was 0.33 eV (29% of the mean size) in rev-vdW-DF2, 0.49 (43%) in r²SCAN+rVV10, 0.33 (29%) in optB88-vdW and 0.29 (25%) in RPBE. In rev-vdW-DF2, all of them were too strong. RPBE's error is mostly that of NH₃ and two alkanes, which it binds too weakly or not at all. In rev-vdW-DF2, 7 differences between them of over 0.2 eV (0.61 on average) were 25% off, and 100% had the right sign. So rev-vdW-DF2 missed our pass mark (0.2 eV and 25%, with differences under 50% off and 85% right in sign). Trends between faces are barely tested. No measured case had a halogen, a precursor or a large ligand, or was on Mo or a compound."], "members": [{"member": "Ir(111)", "rev-vdW-DF2": 0.13, "r²SCAN+rVV10": 0.04, "optB88-vdW": 0.16, "RPBE": 0.1}, {"member": "Ni(111)", "rev-vdW-DF2": 0.13, "r²SCAN+rVV10": -0.05, "optB88-vdW": 0.09, "RPBE": 0.09}, {"member": "Rh(111)", "rev-vdW-DF2": 0.11, "r²SCAN+rVV10": 0.0, "optB88-vdW": 0.15, "RPBE": 0.17}, {"member": "Ru(10-11)", "rev-vdW-DF2": -0.08, "r²SCAN+rVV10": -0.19, "optB88-vdW": -0.02, "RPBE": -0.08}], "agreement": {"margin": 0.05, "all methods but RPBE": {"on_each_member's_sign": {"agree": 0, "disagree": 0, "too_close_to_tell": 4}, "on_each_pair's_order": {"agree": 3, "disagree": 0, "too_close_to_tell": 3}}, "all methods": {"on_each_member's_sign": {"agree": 0, "disagree": 0, "too_close_to_tell": 4}, "on_each_pair's_order": {"agree": 3, "disagree": 0, "too_close_to_tell": 3}}, "r²SCAN+rVV10 against rev-vdW-DF2": {"on_each_member's_sign": {"agree": 1, "disagree": 0, "too_close_to_tell": 3}, "on_each_pair's_order": {"agree": 3, "disagree": 0, "too_close_to_tell": 3}, "mean_difference": -0.122, "mean_absolute_difference_as_percent_of_the_mean_size": 108.9, "mean_absolute_difference_in_changes_between_members_as_percent_of_their_mean_size": 41.5}, "optB88-vdW against rev-vdW-DF2": {"on_each_member's_sign": {"agree": 3, "disagree": 0, "too_close_to_tell": 1}, "on_each_pair's_order": {"agree": 3, "disagree": 0, "too_close_to_tell": 3}, "mean_difference": 0.0225, "mean_absolute_difference_as_percent_of_the_mean_size": 37.8, "mean_absolute_difference_in_changes_between_members_as_percent_of_their_mean_size": 47.7}, "RPBE against rev-vdW-DF2": {"on_each_member's_sign": {"agree": 4, "disagree": 0}, "on_each_pair's_order": {"agree": 3, "disagree": 0, "too_close_to_tell": 3}, "mean_difference": -0.0025, "mean_absolute_difference_as_percent_of_the_mean_size": 28.9, "mean_absolute_difference_in_changes_between_members_as_percent_of_their_mean_size": 50.8}}}, {"quantity": "the barrier, as the rise from the reactants to the highest of them, the top and the products, in eV", "methods_and_checks": ["Plane-wave PAW DFT. rev-vdW-DF2 made the structures and vibrations, from starts that learned potentials proposed, and r²SCAN+rVV10, optB88-vdW and RPBE are single points on those structures. optB88-vdW is close kin to rev-vdW-DF2, so their agreement shows little, and RPBE has no dispersion, so it binds large fragments too weakly. A star marks what is adsorbed. Each fragment is alone in its cell on a clean face, where a film that grows is crowded and rough. Energies are electronic, with no zero-point energy unless they say so. Against 15 barriers of small molecules on Ru, Rh, Ir and NiAl, derived from measurements (three are those of functionals that match molecular beams, one of them RPBE), the mean absolute error was 0.41 eV (46% of the mean size) in rev-vdW-DF2, 0.50 (55%) in r²SCAN+rVV10, 0.35 (39%) in optB88-vdW and 0.16 (18%) in RPBE. On average rev-vdW-DF2 put the 7 from the gas 0.56 eV (77%) too low, the 5 splittings on the surface 0.29 eV (31%) too low and the 3 recombinations 0.28 eV (22%) too high. In rev-vdW-DF2, 29 differences between them of over 0.2 eV (0.87 on average) were 58% off, and 86% had the right sign. So rev-vdW-DF2 missed our pass mark (0.2 eV and 25%, with differences under 50% off and 85% right in sign). RPBE met it. Trends between faces are barely tested. No measured case had a halogen, a precursor or a large ligand, or was on Mo or a silicide."], "members": [{"member": "Ir(111)", "rev-vdW-DF2": 1.57, "r²SCAN+rVV10": 1.74, "optB88-vdW": 1.59, "RPBE": 1.51}, {"member": "Ni(111)", "rev-vdW-DF2": 1.21, "r²SCAN+rVV10": 1.12, "optB88-vdW": 1.23, "RPBE": 1.22}, {"member": "Rh(111)", "rev-vdW-DF2": 1.43, "r²SCAN+rVV10": 1.46, "optB88-vdW": 1.49, "RPBE": 1.49}, {"member": "Ru(10-11)", "rev-vdW-DF2": 1.33, "r²SCAN+rVV10": 1.44, "optB88-vdW": 1.32, "RPBE": 1.32}], "agreement": {"margin": 0.05, "all methods but RPBE": {"on_each_member's_sign": {"agree": 4, "disagree": 0}, "on_each_pair's_order": {"agree": 5, "disagree": 0, "too_close_to_tell": 1}}, "all methods": {"on_each_member's_sign": {"agree": 4, "disagree": 0}, "on_each_pair's_order": {"agree": 4, "disagree": 0, "too_close_to_tell": 2}}, "r²SCAN+rVV10 against rev-vdW-DF2": {"on_each_member's_sign": {"agree": 4, "disagree": 0}, "on_each_pair's_order": {"agree": 5, "disagree": 0, "too_close_to_tell": 1}, "mean_difference": 0.055, "mean_absolute_difference_as_percent_of_the_mean_size": 7.2, "mean_absolute_difference_in_changes_between_members_as_percent_of_their_mean_size": 72.9}, "optB88-vdW against rev-vdW-DF2": {"on_each_member's_sign": {"agree": 4, "disagree": 0}, "on_each_pair's_order": {"agree": 6, "disagree": 0}, "mean_difference": 0.0225, "mean_absolute_difference_as_percent_of_the_mean_size": 2.0, "mean_absolute_difference_in_changes_between_members_as_percent_of_their_mean_size": 17.8}, "RPBE against rev-vdW-DF2": {"on_each_member's_sign": {"agree": 4, "disagree": 0}, "on_each_pair's_order": {"agree": 5, "disagree": 0, "too_close_to_tell": 1}, "mean_difference": 0.0, "mean_absolute_difference_as_percent_of_the_mean_size": 2.5, "mean_absolute_difference_in_changes_between_members_as_percent_of_their_mean_size": 32.2}}}]}